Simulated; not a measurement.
{"formula": "C8H24O12Si8", "space_group": "R-3", "property": "band gap", "method": {"name": "HSE06, without phonons or spin–orbit coupling, but for the values that name the coupling", "program": "dft", "known_error": "In our tests on crystals of molecules or rare-gas atoms, HSE06's gap was 2 to 4.6 eV narrower than our G₀W₀'s and 3.8 narrower than one measured band gap, though 0.3 above one edge of absorption."}, "values": {"band_gap_eV": 7.44, "gap_type": "direct", "valence_top_at": "Γ", "conduction_bottom_at": "Γ", "least_direct_gap_eV": 7.44, "band_gap_with_spin_orbit_eV": 7.44}, "structure": {"cell": {"a": 12.199, "c": 12.738}, "sites": [["H", "18f", 0.0129, 0.2775, 0.1717], ["H", "18f", 0.018, 0.9267, 0.6129], ["H", "18f", 0.0266, 0.249, 0.5007], ["H", "18f", 0.0357, 0.611, 0.0495], ["Si", "6c", 0, 0, 0.2127], ["Si", "18f", 0.0156, 0.7987, 0.0708], ["C", "6c", 0, 0, 0.3567], ["C", "18f", -0.0041, 0.3017, 0.5502], ["O", "18f", 0.0173, 0.884, 0.1696], ["O", "18f", 0.0836, 0.5326, 0.6601]], "relaxed_in": "r²SCAN+rVV10", "starting_structure": "a measured one from the Crystallography Open Database"}, "ground_state": {"method": "r²SCAN+rVV10", "program": "dft", "energy_above_hull_meV_per_atom": 20, "band_gap_eV": 6.19, "magnetic_order": "none"}, "notes_on_the_results": {"notes": ["Spin–orbit coupling doesn't change the gap in r²SCAN on this structure, and so is taken not to change HSE06's."]}, "run_times": {"this_property": ["HSE06 single point with band energies (52 atoms, 3×3×3 k-mesh, bands at 3 k-points): 32 s on 16 vCPUs (AMD EPYC).", "r²SCAN single point, 2 runs (52 atoms): 6 s (3×3×3 k-mesh) and 8 s (81 k-points) on 16 vCPUs (AMD EPYC).", "r²SCAN single point with band energies, 2 runs (52 atoms, 3×3×3 k-mesh): 6 s (bands at 3 k-points) and 17 s (bands at 47 k-points) on 16 vCPUs (AMD EPYC).", "r²SCAN+SOC single point with band energies (52 atoms, 3×3×3 k-mesh, with a search for the band edges over many further k-points): 19 s on 16 vCPUs (AMD EPYC).", "Together these used 23 vCPU-minutes.", "Of these, the runs added for a study of the band edges with spin–orbit coupling (methods run: r²SCAN, r²SCAN+SOC) used 15 vCPU-minutes.", "A calculation may also rest on runs that weren't added for it."]}}